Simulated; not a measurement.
{"formula": "SrTiSiO5", "space_group": "C2/c", "property": "point defect", "of": {"defect": "Nb on Ti's site"}, "method": {"name": "r²SCAN supercell at one k-point, searched from several starting structures in PBEsol, relaxed in VASP, given its energies by single points in our DFT code, corrected for its size, and set against HSE06's band edges", "program": "VASP 6.6.1 for the supercells' structures, with our DFT code for their energies, our DFT code for the band edges and the permittivity, and pydefect 0.10.1 for the correction", "known_error": "Twenty donors' levels were 0.15 eV from measured ones on average, but the seven deeper than 0.1 eV were 0.4 off and the worst 1.4; formation energies were 0.5 eV off for Schottky and Frenkel pairs, nearly all in halides, and a like calculation of neutral oxygen vacancies was 0.8 eV off. All those tests but the oxygen vacancies' had VASP's energies for the supercells, and not our DFT code's. The cells weren't relaxed again in our DFT code, which would usually change the energies only slightly. A capture's relaxation and emission peak are more sensitive to that."}, "notes": ["Only the nearest neighbours are listed, so longer bonds may be left out. In such a compound of Ti, HSE06's gap may be too wide as well as too narrow, and the levels' depths err with it. The edges' error also passes into the formation energies of charged states, and of those with a shallow or localised carrier.", "The remaining notes are on the crystal's structure and ground state.", "In a wide-gap oxide of Ti, V, Nb, Ta, Mo or W, the gap in r²SCAN is typically 0 to 15% below the measured edge of absorption, by our tests."], "caution": "Some of these results are doubtful; see the notes after them.", "structure": {"cell": {"a": 6.701, "b": 8.917, "c": 7.115, "beta": 113.64}, "sites": [["Sr", "4e", 0, 0.3314, 0.25], ["Ti", "4a", 0, 0, 0], ["Si", "4e", 0, 0.6858, 0.25], ["O", "4e", 0, 0.0611, 0.25], ["O", "8f", 0.0929, 0.2091, 0.6133], ["O", "8f", 0.1892, 0.4262, 0.9047]], "relaxed_in": "r²SCAN", "starting_structure": "a calculated one from the Alexandria database"}, "values": {"host_band_gap_eV": 4.52, "stable_charges": [1, 0], "further_charges_may_be_stable": true, "transition_levels": [{"charges": "+1/0", "above_valence_band_eV": 3.75, "below_conduction_band_eV": 0.77, "kind": "electron localised at the defect"}], "formation_energy_with_fermi_level_at_valence_band_top_eV": {"+1": -3.81, "0": -0.07}, "formation_energy_with_fermi_level_in_mid_gap_eV": -1.55, "growth_for_these_energies": {"favours_the_defect": "most", "chemical_potentials_from_elements_at_0_K_eV": {"Nb": -0.75, "Ti": -2.37}, "in_equilibrium_with": ["solid SrSiO₃ from the Materials Project", "solid Sr₄Ti₅Si₄O₂₂ from the Materials Project", "solid SiO₂ from the Materials Project", "solid SrNb₂O₆ from the Materials Project", "solid TiNb₃O₆ from the Materials Project"]}, "unpaired_electrons": {"+1": 0, "0": 1}, "capture_of_a_carrier": {"charge_before": 0, "captures": "hole", "zero_phonon_line_eV": 3.75, "relaxation_energy_eV": 0.92, "mean_phonon_energy_meV": 93, "huang_rhys_factor": 10.0, "classical_barrier_to_nonradiative_capture_eV": 2.17, "emission_peak_if_radiative_eV": 2.83, "emission_width_at_300_K_eV": 0.71}}, "ground_state": {"method": "r²SCAN", "program": "our DFT code", "energy_above_hull_meV_per_atom": 4, "magnetic_order": "none"}, "notes_on_the_results": {"notes": ["Charges from +1 to −1 were calculated, in a supercell of 80 atoms whose images lie 10.0 Å apart. There, at one mean-value k-point, away from Γ, VASP relaxed ten defect structures with PBEsol, and then, with r²SCAN, the best at each charge that the defect held. A relaxation stops, often at its first step in the second functional, once it is predicted to gain under 4 meV more in the first or 8 meV in the second, and that gain is counted. One that runs out of steps may have up to 50 meV left. The size correction (after Kumagai and Oba) uses a static permittivity of 15 to over 200 by axis.", "Aligned by the mean electrostatic potential, HSE06's valence-band top lies 0.75 eV below r²SCAN's, and its conduction-band bottom 0.45 eV above r²SCAN's, whose gap is 3.31 eV with the supercell's settings. Unless it is said below, a deep level stays put while those edges move, so its depth changes by that edge's shift.", "The formation energies and levels are from single points in our DFT code with r²SCAN, at the same k-point, on the structures that VASP relaxed: the perfect cell's and the defect's at charges of +1 and 0, and also as the trapped electron distorts it. The elements' energies are our DFT code's too, as the chemical potentials are. The structures, the spins, the orbitals that decide which states count and the relaxation that follows a capture are VASP's. So are r²SCAN's own gap and band edges above, and the energy by which the perfect crystal traps a carrier, which therefore compares only roughly with the energies here. Any other structure's energy is VASP's, plus the two codes' difference at the nearest of those charges.", "At the level (+1/0) the electron is localised on a single Nb (one with 6 O neighbours). Its energy is taken from the orbital that it fills, in the distorted cell with that orbital empty, since r²SCAN would spread it out, and moves with the conduction-band bottom from r²SCAN to HSE06. It isn't known whether the defect can turn negative, since no starting structure put a second electron into the first one's distortion.", "At a charge of +1, it has 6 O at 1.90 to 2.05 Å, where Ti had 6 O at 1.86 to 2.03 Å. At a charge of 0 the defect has the localised electron. 81% of its orbital is on one Nb. The Nb's 6 bonds to O, of 1.90 to 2.05 Å, lengthen by between 0.02 and 0.09 Å.", "These energies put the crystal 4 meV per atom above its competing phases of other formulas, which is within the functional's error, so it is taken as level with them, which narrows the chemical potentials' range or fixes them.", "At a charge of 0 the defect can capture a hole from the valence-band top, which frees 3.75 eV. The atoms then move, by 2.0 amu^½ Å in mass-weighted distance, and give 0.92 eV to phonons, so the emission peaks at 2.83 eV. Of that relaxation, 0.41 eV is the correction for the cell's size, mostly for the ions' polarisation beyond it. The motion and its forces are only those within the cell. By the forces that set off that motion, the phonons' mean energy is 93 meV, and so the Huang–Rhys factor is 10.0. That makes the band 0.69 eV wide at half its height in the cold, and 0.71 eV at 300 K. The two states' parabolas cross 2.2 eV up, which is the classical barrier to capture without light. Any error in HSE06's gap passes into these energies. Stiff modes rule the phonons' mean energy, so the Huang–Rhys factor is a lower bound. This isn't the light of a transition within Nb's own d or f shells, which wasn't calculated. The hole is taken from its band's edge, though by this method it first traps itself in this crystal, by 0.89 eV, which would lower the zero-phonon line by as much. In our tests in GaN, this method's emission peaks were 0.15 to 0.9 eV too low.", "Where Nb has a partly filled d or f shell, its levels are less sure, since r²SCAN misplaces such a shell. At a charge of −1 the extra electrons spread widely from each of the search's usual starting structures that settled in PBEsol, whose conduction band lies too low. A DX centre isn't ruled out.", "By this method an electron also traps itself in the perfect crystal, by 0.64 eV, so no more than the rest of its depth binds it to the defect.", "O₂ is taken as no richer than at 1000 K and 1 bar, and all else is at 0 K. With the Fermi level less than 3.81 eV above the valence-band top its energy is below zero, so it would form until it had pushed the Fermi level back. When neutral it costs about nothing, so it mixes freely with the host."]}, "run_times": {"this_property": ["Our DFT code, r²SCAN single point (16 atoms, 48 k-points): 9 s on 4 vCPUs (AMD EPYC).", "Our DFT code, HSE06 single point with band energies (16 atoms, 30 k-points, bands at 5 k-points): 71 s on 16 vCPUs (AMD EPYC).", "Our DFT code, r²SCAN single point with band energies (16 atoms, 120 k-points, bands at 4 k-points): 14 s on 4 vCPUs (AMD EPYC).", "Our DFT code, r²SCAN DFPT Γ-point phonons, permittivity and Born charges with their ground state (16 atoms, 48 k-points, further k-points of its own for the field's response): 31 s on 16 vCPUs (AMD EPYC).", "Our DFT code, r²SCAN DFPT Γ-point phonons with their ground state (16 atoms, 192 k-points): 63 s on 16 vCPUs (AMD EPYC).", "pydefect, finite-size charge corrections, 17 runs: 2 to 4 s each on 4 vCPUs, summing to 49 s.", "Our DFT code, r²SCAN single point, 4 runs (80 atoms, 1 k-point): from 25 s to 62 s (spin-polarised) on 4 vCPUs (Intel Xeon), summing to 2.5 min.", "Our DFT code, r²SCAN single point with band energies (16 atoms, 120 k-points, bands at 15 k-points): 21 s on 4 vCPUs (Intel Xeon).", "Its runs, timed or not, include those on the perfect crystal, and any on an element, but not those behind its hull of competing phases."]}}